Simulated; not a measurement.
{"formula": "BaPb2IF5", "space_group": "P4/nmm", "property": "refractive index and optical absorption", "method": {"name": "r²SCAN by independent particles, moved to HSE06's gap, without excitons, local fields, phonons or spin–orbit coupling", "program": "dft", "known_error": "In our tests on 54 crystals with direct gaps over 1.2 eV, it missed the refractive index measured below the gap by 3% on average, while Abbe numbers were about a quarter too high, and absorption near the edge was often only half the measured."}, "notes": ["The onsets share the error of HSE06's gap. In our tests on ten halides of Tl or Pb, HSE06 without spin–orbit coupling missed the measured gap by 0.3 eV on average, either way.", "In our tests on five halides of Tl or Pb, HSE06's gap with the coupling was 0.4 to 1.0 eV narrower than the measured one.", "The remaining notes are on the crystal's structure and ground state.", "Without spin–orbit coupling, the gap in r²SCAN of a halide of Tl or Pb is typically about 10% too narrow.", "With spin–orbit coupling a gap in r²SCAN is usually too narrow, so it needn't be nearer the real one than the gap without."], "caution": "Some of these results are doubtful; see the notes after them.", "values": {"refractive_index_at_long_wavelengths": 1.98, "electronic_permittivity": 3.92, "refractive_index_at_589_nm": 2.05, "refractive_index_at_589_nm_by_polarisation": {"across c": 2.07, "along c": 2.0}, "birefringence_at_long_wavelengths": 0.055, "birefringence_at_589_nm": 0.072, "abbe_number": 20, "onset_of_direct_absorption_at_1_per_μm_eV": 4.2, "onset_above_band_gap_eV": 0.33, "onset_of_direct_absorption_at_10_per_μm_eV": 4.52, "direct_absorption_at_589_nm_per_μm": 0, "efficiency_of_an_ideal_solar_cell_0.5_μm_thick_by_direct_absorption_percent": 0.0}, "structure": {"origin_choice": 2, "cell": {"a": 6.05, "c": 10.006}, "sites": [["Ba", "2a", 0.75, 0.25, 0], ["Pb", "2c", 0.25, 0.25, 0.2629], ["Pb", "2c", 0.25, 0.25, 0.6961], ["I", "2b", 0.75, 0.25, 0.5], ["F", "2c", 0.25, 0.25, 0.0344], ["F", "8j", 0.0141, 0.0141, 0.8222]], "relaxed_in": "r²SCAN", "starting_structure": "a calculated one from the Materials Project"}, "ground_state": {"method": "r²SCAN", "program": "dft", "energy_above_hull_meV_per_atom": 0, "magnetic_order": "none"}, "notes_on_the_results": {"notes": ["Every transition is moved up by 0.44 eV, which makes the least direct gap 4.17 eV, as in HSE06. The band gap in HSE06 is 3.87 eV, and without phonons nothing is absorbed between the two.", "The transition across r²SCAN's least direct gap, at Γ, is allowed: its Kane energy 2|p|²/m is 5.20 eV, as a mean over polarisations (6.4 across c and 2.9 along c). That is summed over the 3 transitions within about 0.03 eV of the lowest.", "The polarisations' onsets lie close together: their spread, from where one reaches 1 per μm to where all do, is 0.01 eV.", "Up to 11 eV, the mean ε₂, smoothed, has peaks of 4.8 at 5.1 eV, 7.6 at 6.3 eV and 3.1 at 9.3 eV.", "Spin–orbit coupling, which is left out, narrows the least direct gap by 0.56 eV, and may move the onsets by as much."]}, "run_times": {"this_property": ["HSE06 single point with band energies (18 atoms, 18 k-points, bands at 5 k-points): 32 s on 16 vCPUs (AMD EPYC).", "r²SCAN single point with independent-particle optics, 2 runs (18 atoms, 75 k-points): 22 s (1 k-point for the optics, 47 empty bands) and 8.9 min (81 empty bands) on 4 vCPUs (AMD EPYC).", "Together these used 46 vCPU-minutes."]}}